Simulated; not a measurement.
{"material": "amorphous SiO₂/largely crystalline HfO₂ with an oxide layer of 50% Sc and 50% Zr", "family": "dipole layers between amorphous silica and largely crystalline hafnia", "design": {"dopant": "Sc", "codopant": "Zr", "share": 50}, "added_cations_1e14_per_cm2": {"Sc": 3.63, "Zr": 3.63}, "method": "Learned potentials made this structure. NEP89 quenched the two films, and PET-MAD relaxed them, and then, with every mass set to 25 u, melted the middle of the stack at 5000 K, held it at 3200 K for 4.5 ps, cooled it to 1400 K in 9 ps and then to 100 K, and relaxed it. r²SCAN at 500 eV (PAW, Γ point, dipole correction) then relaxed it for up to 12 steps, towards 0.12 eV/Å. Atoms tagged 0 stayed where the potentials put them, and those tagged 2 moved as one body. The undoped stacks' and crystalline oxides' values were calculated beforehand in the DFT code, with the same PAW files. A threshold shift is the vacuum step of a blank, which is the same stack with a layer of HfO₂, less this stack's.", "check_against_measurements": "This method missed its check: for six elements, differences between mean shifts were 0.32 V off, where 0.25 was allowed and predicting no change gives 0.44. That supports a large change's direction, and not its size. The other quantities are unchecked. Measured with Sc alone, in other stacks: −0.05 V for a whole film of its oxide, with fixed charge taken out (Adachi et al., ECS Transactions 11(4), 157, 2007). No measured shift was compared for Zr.", "limits": "There is no silicon channel, gate metal or fixed charge, and the layer was put at the interface by hand. The potentials have no explicit long-range electrostatics. PET-MAD's energies favour large dipoles more than r²SCAN's do, so it probably exaggerates differences between layers. The slab's free faces can set its gap. The melt's height is fixed by an assumed volume for each oxide, which the added thickness mostly repeats.", "note": "This is one small glass. Its step scatters from glass to glass by 0.6 to 1.2 V, depending on the layer, so only the mean of many is a prediction. A state's shares are as the DFT code divides it among the atoms, and another division would give other shares.", "zero_of_the_shifts": "The blank only adds HfO₂ to HfO₂, which should shift nothing, yet its vacuum step lies 0.26 ± 0.05 V from that of the stack with no layer, for an unknown cause. So the zero of these shifts is unsure by about that much, and those from the blank were mostly more negative than the measured ones. This layer's mean shift is negative from the blank and positive from the stack with no layer, so the calculation doesn't show which way it moves a threshold.", "threshold_shift_of_all_cells_V": {"mean": -0.01, "standard_error": 0.059, "cells": 127, "mean_from_the_stack_with_no_layer": 0.251}, "r2SCAN": {"vacuum_step_hafnia_less_silica_eV": -1.255, "slab_gap_eV": 4.294, "highest_filled_state_shares": {"Si": 0.02, "O": 0.94, "Hf": 0.02, "Zr": 0.01, "Sc": 0.01}, "lowest_empty_state_shares": {"Si": 0.01, "O": 0.34, "Hf": 0.28, "Zr": 0.09, "Sc": 0.27}, "threshold_shift_V": -0.253, "largest_force_left_eV_per_angstrom": 0.192, "dopants": {"Sc": {"effective_coordination_number": 4.76, "oxygen_bond_angstrom": 2.054, "share_of_its_oxygens_on_Si": 0.48, "share_of_its_oxygens_on_Hf": 0.67}, "Zr": {"effective_coordination_number": 6.44, "oxygen_bond_angstrom": 2.138, "share_of_its_oxygens_on_Si": 0.17, "share_of_its_oxygens_on_Hf": 0.83}}, "Si_O_Si_bridges": 42, "oxygens_on_one_Si": 12, "O_O_bonds": 0}, "structure_from_the_learned_potentials": {"cell_angstrom": [10.5, 10.5, 29.0], "elements": "Si O O O O O O Si O Si O O Si O Si Si O O O O O O O Si O Si Si Si O Si O O Si O Si O O O Si Si O O O O O O Si Si O O O O O O Si Si O O O O O Si Si O O O O Si O Si O Si O Hf Hf O Hf Hf Hf O O Hf Hf O O Hf Hf O Hf O O O O O O O Hf O Hf Hf O O O Hf O O O O O O Hf O O Hf O O O Hf O O O Hf O O O Hf O Hf O O O O O O O Hf Hf O Hf Hf O O O O O O O Zr O O Sc O Sc Sc Zr O Zr Zr O O O O O Sc O O", "tags": "0001010101010001011001101010100111000001011010011110001100101100101111101222212122212212112121222111122122112211111112222221122111212121122121111111111111111111111111", "positions_angstrom": [[4.192, 7.309, 6.241], [10.113, 2.678, 6.917], [5.676, 0.878, 5.119], [3.183, 3.532, 10.496], [7.445, 2.252, 6.625], [3.859, 8.14, 12.877], [2.158, 2.069, 6.396], [4.877, 7.264, 12.059], [2.629, 6.923, 6.014], [10.126, 5.527, 13.988], [1.363, 6.406, 8.342], [2.324, 6.246, 10.633], [7.486, 5.762, 8.576], [6.693, 7.176, 8.462], [5.198, 10.013, 5.938], [8.378, 0.308, 9.731], [8.448, 8.192, 6.375], [7.902, 5.452, 10.145], [7.637, 4.299, 16.671], [10.499, 6.681, 5.974], [5.989, 3.708, 5.251], [3.99, 2.881, 13.829], [1.279, 8.799, 10.039], [3.377, 1.341, 7.191], [6.62, 4.072, 14.271], [1.363, 6.176, 6.714], [7.878, 3.721, 15.206], [5.959, 2.256, 6.002], [6.511, 9.575, 12.369], [1.162, 3.162, 7.077], [6.44, 9.789, 6.96], [8.316, 7.653, 11.537], [1.212, 7.135, 9.803], [1.495, 1.154, 10.724], [8.837, 1.728, 7.222], [5.156, 6.067, 5.882], [8.263, 9.516, 8.778], [6.666, 4.734, 7.622], [5.213, 7.354, 9.079], [9.007, 6.243, 11.116], [4.788, 8.552, 5.335], [4.762, 0.97, 12.148], [4.62, 5.749, 9.415], [4.737, 2.256, 7.102], [6.847, 0.518, 10.269], [1.644, 3.34, 8.633], [6.424, 5.077, 6.028], [6.327, 0.608, 11.794], [1.931, 7.953, 15.028], [1.154, 5.204, 14.509], [0.695, 9.835, 16.328], [8.926, 6.031, 7.892], [8.643, 1.626, 8.83], [3.774, 10.405, 6.608], [4.349, 1.337, 13.723], [7.429, 8.278, 12.716], [4.245, 7.67, 7.839], [7.83, 5.786, 5.527], [5.123, 7.958, 10.57], [1.404, 4.589, 6.391], [8.105, 2.097, 15.458], [0.736, 10.125, 10.974], [8.938, 6.659, 6.382], [8.978, 0.225, 6.61], [9.253, 4.356, 14.654], [2.813, 1.052, 8.689], [10.248, 6.688, 10.231], [2.283, 2.254, 9.726], [0.82, 9.566, 12.504], [3.561, 5.172, 10.519], [6.261, 7.125, 12.948], [8.029, 9.513, 7.167], [7.782, 1.904, 20.13], [9.508, 1.642, 23.454], [4.26, 9.475, 22.353], [0.761, 8.036, 23.878], [6.009, 1.64, 23.455], [2.472, 5.846, 19.625], [9.508, 6.891, 23.453], [0.698, 1.868, 19.942], [2.51, 8.358, 22.061], [7.758, 9.478, 22.356], [2.509, 6.888, 23.45], [4.036, 4.514, 20.135], [0.756, 5.595, 23.82], [0.759, 4.224, 22.352], [9.551, 6.045, 19.742], [7.754, 5.598, 23.826], [2.437, 0.944, 16.524], [0.799, 9.799, 20.153], [7.76, 2.79, 23.88], [6.008, 7.491, 18.169], [6.009, 3.11, 22.065], [3.947, 5.777, 15.306], [7.76, 8.039, 23.881], [4.258, 8.036, 23.879], [7.757, 4.228, 22.354], [9.805, 0.364, 14.514], [2.196, 6.108, 15.942], [6.12, 0.793, 19.868], [7.783, 9.79, 20.19], [2.509, 3.108, 22.059], [4.257, 2.787, 23.879], [4.26, 8.613, 18.424], [7.754, 0.348, 23.829], [9.497, 0.388, 21.869], [4.141, 7.058, 19.8], [2.533, 10.167, 18.17], [0.761, 2.786, 23.878], [2.504, 0.384, 21.868], [2.55, 0.821, 19.855], [7.773, 4.642, 20.206], [9.52, 7.56, 18.128], [9.6, 0.8, 16.479], [4.16, 9.736, 20.18], [9.62, 4.674, 18.324], [0.806, 2.08, 16.518], [0.759, 9.474, 22.352], [9.508, 8.362, 22.065], [6.004, 0.387, 21.869], [0.756, 0.345, 23.822], [4.259, 4.225, 22.352], [2.506, 5.634, 21.867], [9.362, 2.144, 18.134], [2.477, 7.512, 17.8], [6.009, 6.888, 23.454], [6.003, 5.637, 21.867], [5.934, 6.001, 19.735], [9.513, 10.085, 18.243], [4.381, 1.801, 19.966], [4.259, 0.345, 23.824], [3.092, 0.454, 14.434], [6.01, 8.361, 22.065], [0.865, 4.517, 20.178], [9.496, 5.638, 21.868], [0.681, 3.306, 18.399], [9.471, 0.817, 19.85], [9.508, 3.112, 22.065], [2.509, 1.638, 23.452], [5.844, 0.556, 16.58], [4.258, 5.594, 23.823], [4.215, 1.85, 16.612], [7.763, 7.11, 19.912], [0.834, 7.108, 19.833], [9.627, 5.465, 12.398], [2.051, 4.888, 17.763], [4.432, 9.462, 16.406], [7.743, 3.534, 18.466], [5.972, 9.963, 18.355], [6.27, 1.988, 18.081], [7.822, 0.46, 14.126], [9.932, 7.056, 14.478], [3.563, 8.929, 14.608], [4.424, 3.133, 18.421], [0.746, 8.696, 18.4], [2.515, 2.274, 18.346], [0.082, 8.966, 14.297], [7.752, 8.588, 18.501], [5.664, 0.725, 14.548], [7.712, 10.234, 16.344], [7.39, 1.519, 12.562], [9.65, 0.001, 10.698], [5.863, 4.565, 18.417], [4.838, 4.617, 13.928], [8.374, 8.914, 13.846], [4.401, 5.619, 11.954]]}, "structure_after_r2SCAN": {"cell_angstrom": [10.5, 10.5, 29.0], "elements": "Si O O O O O O Si O Si O O Si O Si Si O O O O O O O Si O Si Si Si O Si O O Si O Si O O O Si Si O O O O O O Si Si O O O O O O Si Si O O O O O Si Si O O O O Si O Si O Si O Hf Hf O Hf Hf Hf O O Hf Hf O O Hf Hf O Hf O O O O O O O Hf O Hf Hf O O O Hf O O O O O O Hf O O Hf O O O Hf O O O Hf O O O Hf O Hf O O O O O O O Hf Hf O Hf Hf O O O O O O O Zr O O Sc O Sc Sc Zr O Zr Zr O O O O O Sc O O", "tags": "0001010101010001011001101010100111000001011010011110001100101100101111101222212122212212112121222111122122112211111112222221122111212121122121111111111111111111111111", "positions_angstrom": [[4.192, 7.309, 6.241], [10.113, 2.678, 6.917], [5.676, 0.878, 5.119], [3.159, 3.572, 10.479], [7.445, 2.252, 6.625], [3.758, 8.385, 12.766], [2.158, 2.069, 6.396], [4.732, 7.423, 12.005], [2.629, 6.923, 6.014], [10.033, 5.618, 13.983], [1.363, 6.406, 8.342], [2.261, 6.281, 10.618], [7.486, 5.762, 8.576], [6.693, 7.176, 8.462], [5.198, 10.013, 5.938], [8.351, 0.314, 9.717], [8.448, 8.192, 6.375], [7.866, 5.467, 10.146], [7.184, 4.704, 16.26], [10.499, 6.681, 5.974], [5.989, 3.708, 5.251], [3.948, 3.229, 13.407], [1.216, 8.832, 10.039], [3.377, 1.341, 7.191], [6.587, 4.334, 13.778], [1.363, 6.176, 6.714], [7.626, 3.966, 14.926], [5.959, 2.256, 6.002], [6.438, 9.732, 12.383], [1.162, 3.162, 7.077], [6.44, 9.789, 6.96], [8.119, 7.769, 11.386], [1.157, 7.168, 9.788], [1.447, 1.186, 10.693], [8.837, 1.728, 7.222], [5.156, 6.067, 5.882], [8.263, 9.516, 8.778], [6.666, 4.734, 7.622], [5.213, 7.354, 9.079], [8.891, 6.365, 11.082], [4.788, 8.552, 5.335], [4.624, 1.106, 11.858], [4.607, 5.775, 9.44], [4.737, 2.256, 7.102], [6.791, 0.498, 10.171], [1.644, 3.34, 8.633], [6.424, 5.077, 6.028], [6.211, 0.725, 11.647], [1.829, 8.398, 14.838], [1.097, 5.244, 14.24], [0.246, 10.068, 16.129], [8.926, 6.031, 7.892], [8.643, 1.626, 8.83], [3.774, 10.405, 6.608], [4.162, 1.665, 13.362], [7.291, 8.348, 12.632], [4.245, 7.67, 7.839], [7.83, 5.786, 5.527], [5.077, 8.053, 10.519], [1.404, 4.589, 6.391], [7.63, 2.319, 15.312], [0.686, 10.171, 10.969], [8.938, 6.659, 6.382], [8.978, 0.225, 6.61], [9.167, 4.414, 14.638], [2.813, 1.052, 8.689], [10.188, 6.748, 10.244], [2.277, 2.266, 9.723], [0.755, 9.679, 12.514], [3.505, 5.214, 10.512], [6.102, 7.256, 12.915], [8.029, 9.513, 7.167], [7.46, 2.675, 19.804], [9.128, 2.428, 23.154], [3.881, 10.262, 22.053], [0.382, 8.822, 23.577], [5.629, 2.426, 23.154], [2.109, 6.623, 19.334], [9.128, 7.678, 23.153], [0.362, 2.606, 19.667], [2.13, 9.145, 21.76], [7.378, 10.264, 22.056], [2.13, 7.674, 23.15], [3.663, 5.252, 19.793], [0.376, 6.382, 23.52], [0.38, 5.011, 22.051], [9.12, 6.766, 19.436], [7.374, 6.384, 23.526], [2.351, 1.495, 16.191], [0.41, 10.548, 19.886], [7.38, 3.576, 23.58], [5.592, 8.216, 17.86], [5.63, 3.897, 21.765], [3.685, 6.042, 15.165], [7.381, 8.826, 23.581], [3.879, 8.823, 23.579], [7.378, 5.014, 22.054], [9.467, 0.585, 14.279], [1.884, 6.495, 15.587], [5.784, 1.545, 19.57], [7.409, 10.556, 19.866], [2.13, 3.894, 21.759], [3.877, 3.573, 23.579], [3.86, 9.331, 18.198], [7.375, 1.135, 23.529], [9.118, 1.175, 21.569], [3.803, 7.804, 19.605], [2.128, 10.849, 17.907], [0.382, 3.573, 23.578], [2.125, 1.17, 21.568], [2.197, 1.565, 19.543], [7.412, 5.384, 19.912], [9.127, 8.236, 17.876], [9.408, 1.302, 16.175], [3.773, 10.502, 19.902], [9.227, 5.366, 18.011], [0.57, 2.388, 16.104], [0.38, 10.261, 22.052], [9.128, 9.149, 21.765], [5.625, 1.174, 21.569], [0.376, 1.132, 23.521], [3.879, 5.012, 22.052], [2.126, 6.42, 21.567], [9.092, 2.82, 17.769], [2.136, 8.171, 17.699], [5.63, 7.675, 23.153], [5.624, 6.423, 21.567], [5.577, 6.74, 19.428], [9.172, 10.771, 17.97], [4.032, 2.551, 19.642], [3.88, 1.132, 23.524], [2.82, 0.942, 14.062], [5.63, 9.148, 21.765], [0.501, 5.225, 19.857], [9.117, 6.424, 21.568], [0.345, 4.02, 18.158], [9.134, 1.539, 19.54], [9.129, 3.899, 21.765], [2.13, 2.425, 23.152], [5.662, 1.252, 16.308], [3.879, 6.381, 23.523], [3.991, 2.547, 16.24], [7.355, 7.85, 19.609], [0.419, 7.799, 19.617], [9.411, 5.724, 12.463], [1.681, 5.567, 17.477], [3.93, 10.233, 16.182], [7.418, 4.223, 18.173], [5.56, 10.708, 18.07], [5.959, 2.687, 17.786], [7.525, 0.445, 13.984], [10.063, 7.097, 14.706], [3.362, 9.462, 14.338], [4.068, 3.891, 18.128], [0.385, 9.331, 18.18], [2.181, 2.974, 17.98], [-0.132, 9.162, 14.282], [7.365, 9.32, 18.131], [5.358, 0.986, 14.29], [7.292, 10.457, 16.142], [7.234, 1.635, 12.447], [9.593, 0.02, 10.712], [5.566, 5.284, 18.113], [4.752, 4.922, 13.86], [8.263, 8.849, 13.806], [4.275, 5.788, 11.938]]}, "run_times": ["melt and quench of 2 cells with the learned potential PET-MAD, 64 runs (166 atoms): 2,042 to 5,586 s each on 4 vCPUs (AMD EPYC, Intel Xeon).", "r²SCAN relaxation, 128 runs (166 atoms): 121 to 901 s each on 16 vCPUs (AMD EPYC, Intel Xeon).", "HSE06 single point, 4 runs (166 atoms): 577 to 1,641 s each on 16 vCPUs (AMD EPYC, Intel Xeon)."]}